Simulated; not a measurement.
{"formula": "BaMg5As4", "space_group": "P-3m1", "property": "lattice thermal conductivity", "of": {"temperature_K": 300}, "method": {"name": "the phonons' Boltzmann equation with three-phonon, four-phonon and isotope scattering, and wave-like tunnelling between branches, on forces from r²SCAN", "program": "The DFT code, phono3py 4.13 and FourPhonon 1.3, with our own scripts for the force constants", "known_error": "In our test of r²SCAN near 300 K on 44 crystals that are bonded in three dimensions, it lay typically 13% above single crystals' measured values and 50% above polycrystals', and one in ten was off by a factor of 2."}, "notes": ["Ba and Mg are ordered here on sites with like surroundings, over which a real sample may mix them at random. The conductivity is the ordered model's. Scattering by disorder is left out, so the disordered alloy's may be several times lower, above all where it mixes unlike masses.", "The conductivity is a mean over directions, for the perfect lattice as it is at 0 K, whether or not that survives to this temperature.", "The force constants were fitted to the forces in 96 randomly displaced supercells, with Born charges found by perturbation theory with r²SCAN.", "The strongest bonds set the cubic forces' share, which says little of a loosely held atom.", "The carriers' medians are weighted by the heat that each mode carries, and that of the free path needn't be the product of the other two. These medians follow whichever modes still carry the heat, so more scattering can raise them.", "Branches are counted from the lowest at each wavevector.", "The phonons' mesh has 845 wavevectors, and a listed mode's share of the heat is that of all its equivalent wavevectors together. The modes nearest Γ also stand for the longer waves that the mesh misses, so their shares, and those of the lowest frequencies, depend on the mesh. The four-phonon rates are sampled at random, so the lifetime and share of a mode that is scattered mostly that way can be far off.", "Tunnelling between branches is in the conductivity, and is left out of the shares of the heat and of the medians.", "An element's sites are numbered in the order in which the structure lists them.", "Wavevectors q are in the reciprocal axes of the conventional cell.", "The remaining notes are on the crystal's structure and ground state.", "The gap in r²SCAN is typically 20 to 30% too narrow, by our tests."], "structure": {"cell": {"a": 4.373, "c": 14.499}, "sites": [["Ba", "1a", 0, 0, 0], ["Mg", "1b", 0, 0, 0.5], ["Mg", "2d", "1/3", "2/3", 0.2051], ["Mg", "2d", "1/3", "2/3", 0.6627], ["As", "2d", "1/3", "2/3", 0.3931], ["As", "2d", "1/3", "2/3", 0.8507]], "relaxed_in": "r²SCAN", "starting_structure": "a calculated one, made by putting other elements into a structure from the Materials Project or the Crystallography Open Database and relaxing it with the learned potential PET-OMat"}, "values": {"conductivity_W_per_m_K": 1.4, "conductivity_by_axis_W_per_m_K": {"a": 1.4, "b": 1.4, "c": 1.3}, "isotopically_pure_conductivity_W_per_m_K": 1.4, "conductivity_in_100_nm_grains_W_per_m_K": 1.2, "conductivity_by_axis_within_one_100_nm_grain_W_per_m_K": {"a": 1.3, "b": 1.3, "c": 1.1}, "frequency_below_which_heat_is_carried_in_100_nm_grains_cm-1": {"50%": 75, "90%": 186}, "percent_of_heat_by_the_lowest_three_branches_in_100_nm_grains": 40, "lattice_thermal_diffusivity_mm2_per_s": 0.88, "isochoric_heat_capacity_MJ_per_m3_K": 1.61, "heat_carriers": {"median_free_path_nm": 6.2, "median_speed_km_per_s": 2.1, "median_lifetime_ps": 3.2, "percent_of_heat_capacity_that_carries_half_the_heat": 2.2}, "frequency_below_which_heat_is_carried_cm-1": {"50%": 67, "90%": 156}, "percent_of_heat_by_frequency_cm-1": {"0 to 25": 19, "25 to 50": 19, "50 to 75": 20, "75 to 100": 13, "100 to 125": 11, "125 to 150": 7, "150 to 175": 3, "175 to 200": 0, "200 to 225": 2, "225 to 250": 3, "over 250": 4}, "percent_of_heat_by_branch": {"1": 12, "2": 20, "3": 17, "4": 6, "5": 6, "6": 6, "7 to 30": 33}, "modes_that_carry_the_most_heat": [{"branch": 2, "at": "q = (1/13, 0, 1/5)", "equivalent_wavevectors": 6, "frequency_cm-1": 25, "speed_km_per_s": 2.9, "lifetime_ps": 55, "percent_of_heat": 7.4}, {"branch": 1, "at": "q = (1/13, 0, 1/5)", "equivalent_wavevectors": 6, "frequency_cm-1": 24, "speed_km_per_s": 2.8, "lifetime_ps": 38, "percent_of_heat": 4.9}, {"branch": 3, "at": "q = (1/13, 0, 0)", "equivalent_wavevectors": 6, "frequency_cm-1": 33, "speed_km_per_s": 4.8, "lifetime_ps": 9.0, "percent_of_heat": 4.1}, {"branch": 3, "at": "q = (0, 0, 1/5)", "equivalent_wavevectors": 2, "frequency_cm-1": 23, "speed_km_per_s": 5.0, "lifetime_ps": 27, "percent_of_heat": 3.0}, {"branch": 2, "at": "q = (0, 1/13, 2/5)", "equivalent_wavevectors": 6, "frequency_cm-1": 34, "speed_km_per_s": 2.9, "lifetime_ps": 25, "percent_of_heat": 2.6}, {"branch": 3, "at": "q = (0, 1/13, 1/5)", "equivalent_wavevectors": 6, "frequency_cm-1": 40, "speed_km_per_s": 4.2, "lifetime_ps": 5.4, "percent_of_heat": 1.6}, {"branch": 5, "at": "q = (0, 1/13, 2/5)", "equivalent_wavevectors": 6, "frequency_cm-1": 59, "speed_km_per_s": 4.1, "lifetime_ps": 5.8, "percent_of_heat": 1.2}, {"branch": 2, "at": "q = (1/13, 1/13, 0)", "equivalent_wavevectors": 6, "frequency_cm-1": 35, "speed_km_per_s": 2.7, "lifetime_ps": 12, "percent_of_heat": 1.2}], "heat_capacity_weighted_anharmonic_linewidth_percent_of_frequency": 4.0, "cubic_forces_at_classical_thermal_displacements_percent_of_harmonic": 20, "four_phonon_percent_of_heat_carrying_phonons_scattering": 18, "tunnelling_percent_of_conductivity": 14}, "ground_state": {"method": "r²SCAN", "program": "dft", "energy_above_hull_meV_per_atom": 27, "magnetic_order": "none"}, "notes_on_the_results": {"notes": ["The conductivity would be 24% higher without four-phonon scattering, and unchanged in the relaxation-time approximation.", "Our own correction for the longest sound waves, which phono3py's mesh samples poorly, gives 8% of the conductivity.", "The grains' walls are taken to scatter every phonon. The conductivity in grains includes 0.20 W/(m K) of tunnelling, which was calculated again with the walls' scattering added to the modes' widths. The values by axis within one grain include tunnelling.", "Tunnelling isn't calculated again for the mean values without four-phonon scattering and with one isotope of each element, but is held at 0.20 W/(m K).", "By the fitted force constants, the lowest optical mode at Γ is 60 cm⁻¹, moving the atoms mostly perpendicular to c, with 77% of its kinetic energy on As (45% on As1 and 31% on As2) and 23% on Mg (12% on Mg3 and 11% on Mg2); and the lowest mode of the waves that double the cell, at A, is 27 cm⁻¹, moving the atoms mostly perpendicular to c, with 48% of its kinetic energy on As (33% on As2 and 15% on As1), 38% on Ba and 14% on Mg. Under 40 cm⁻¹ the fit can be off by tens of cm⁻¹, and can hide a weak instability. A mode can be low because its atoms are heavy, so these shares needn't show which atom is held most loosely.", "A separate calculation of its harmonic spectrum, by frozen waves, found no imaginary mode at its own wavevectors."]}, "run_times": {"this_property": ["Drawing of randomly displaced supercells: 1 s on 4 vCPUs (AMD EPYC).", "r²SCAN single point, 90 runs: from 7 s (40 atoms, 2×2×2 k-mesh) to 33 s (50 atoms, 24 k-points) on 16 vCPUs, summing to 19 min.", "r²SCAN single point, 10 runs (50 atoms, 4 k-points): 20 to 27 s each on 4 vCPUs (AMD EPYC), summing to 4.0 min.", "r²SCAN DFPT permittivity and Born charges with their ground state (10 atoms, 72 k-points, 300-point k-mesh for the density and further k-points of its own for the field's response): 36 s on 16 vCPUs (AMD EPYC).", "phono3py and FourPhonon, phonon Boltzmann transport with three-phonon scattering and randomly sampled four-phonon processes, after a fit of force constants to given forces (10 atoms, 845 three-phonon q-points): 4.2 min on 16 vCPUs (AMD EPYC).", "Together these used 6.6 vCPU-hours."]}}